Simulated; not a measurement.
{"series": "Reduction of M(V) with 5 × fluoride, at a net charge of −1, to M(IV), with a proton for each electron", "what_changes": "the element M", "about": "These values are gathered from the members' own records, and the series may have further members that aren't given here. A pair of members is compared in the methods that have both. The methods disagree on it if two put it in opposite orders, each by more than any stated margin, and it's otherwise too close to tell if one is within that margin. Signs are counted likewise. A percentage is null where the mean size is within the margin. Agreement between methods doesn't show that they're right.", "quantities": [{"quantity": "standard potential against the hydrogen electrode, in V, with no outer waters", "methods_and_checks": ["Single points in def2-TZVPD and SMD water, with any CCSD(T) in a local approximation (DLPNO) and near its basis limit, on B3LYP-D4's structures and vibrations of the lowest forms that a learned potential proposed, at 25 °C. Each species' form was chosen by ωB97M-V, allowing for outer waters, and so needn't be its lowest without them, or in another method. Against 76 potentials that were measured, or follow from measured constants, ωB97M-V's values with no outer waters were 0.47 V off on average (83% of their mean size), with a mean error of +0.43. The other methods' average misses were: PBE0-D3(BJ) 0.36, r²SCAN-D4 0.27, LC-ωPBE-D3(BJ) 0.44, CCSD(T) 0.29 (on 12). Between like-charged cases that differ only in the ion or the ligand, the 104 changes were off by 29% of their measured mean size, and 99% of the 83 of 0.2 V or more had the right sign. Within one oxidation state, the 46 changes were off by 18% of their measured mean size, and 100% of the 35 of 0.2 V or more had the right sign. The check of ωB97M-V, whose marks were 0.3 V, 50% and 85%, was missed."], "members": [{"member": "V", "note": "[VF₅(OH)]⁻ + H⁺ + e⁻ ⇌ [VF₅(H₂O)]⁻.", "ωB97M-V": 2.12, "PBE0-D3(BJ)": 1.84, "r²SCAN-D4": 1.04, "LC-ωPBE-D3(BJ)": 2.12}, {"member": "Mo", "note": "[MoF₅(OH)]⁻ + H⁺ + e⁻ ⇌ [MoF₅(H₂O)]⁻.", "ωB97M-V": 0.62, "PBE0-D3(BJ)": 0.46, "r²SCAN-D4": 0.09, "LC-ωPBE-D3(BJ)": 0.68}], "agreement": {"margin": 0.05, "all methods": {"on_each_member's_sign": {"agree": 2, "disagree": 0}, "on_each_pair's_order": {"agree": 1, "disagree": 0}}, "PBE0-D3(BJ) against ωB97M-V": {"on_each_member's_sign": {"agree": 2, "disagree": 0}, "on_each_pair's_order": {"agree": 1, "disagree": 0}, "mean_difference": -0.22, "mean_absolute_difference_as_percent_of_the_mean_size": 16.1, "mean_absolute_difference_in_changes_between_members_as_percent_of_their_mean_size": 8.0}, "r²SCAN-D4 against ωB97M-V": {"on_each_member's_sign": {"agree": 2, "disagree": 0}, "on_each_pair's_order": {"agree": 1, "disagree": 0}, "mean_difference": -0.805, "mean_absolute_difference_as_percent_of_the_mean_size": 58.8, "mean_absolute_difference_in_changes_between_members_as_percent_of_their_mean_size": 36.7}, "LC-ωPBE-D3(BJ) against ωB97M-V": {"on_each_member's_sign": {"agree": 2, "disagree": 0}, "on_each_pair's_order": {"agree": 1, "disagree": 0}, "mean_difference": 0.03, "mean_absolute_difference_as_percent_of_the_mean_size": 2.2, "mean_absolute_difference_in_changes_between_members_as_percent_of_their_mean_size": 4.0}}}]}